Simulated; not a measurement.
{"material": "amorphous Al₇₇Si₁₃Ca₁₀ oxide", "family": "silicate glasses and oxynitrides", "design": {"base": "Al", "second": "Si", "second_percent": 13, "third": "Ca", "third_percent": 10, "fourth": null, "fourth_percent": 0, "nitrogen": 0}, "nominal_atomic_percent": {"Al": 30.62, "Ca": 3.98, "O": 60.24, "Si": 5.17}, "method": "One cell of this glass, which learned potentials quenched from the melt and DFT then relaxed. One cell's values scatter about the glass's. Springs kept the hot anions from pairing. So fast a quench leaves more disorder than a real glass has, and the composition may really crystallise or unmix. VASP then calculated the cells in r²SCAN+rVV10 at one k-point, without spin. A cell counts as relaxed if no force is over 0.15 eV/Å. A learned potential proposes how the ions follow a strain or a field, and directions in which it slides are pinned. That can leave one cell's modulus a fifth too high. The moduli are Voigt's averages, an upper bound. Neighbours are counted within 1.32 times the cation's usual distance to its three nearest anions, and their means are over the cations. The mean bond length averages each kind of bond's median. The formation energy is from the elements' crystals and molecules, whose runs had their own cutoff and k-meshes, with no correction. The electrons' responses are plain r²SCAN's. The spectrum is of independent electrons on a finer mesh, with the empty bands raised by HSE06's shift. Tauc's line is fitted where α is 30,000 to 200,000 per cm, and no gap is given where it ends well below the cells' lowest transitions. The index is at 633 nm, from ε∞ in a finite field, with that spectrum's dispersion.", "check_against_measurements": {"summary": "Against measurements on dense films and bulk glasses of oxides and oxynitrides, this method's mean error, and its root-mean-square error in a change, were: density 1% low and 5% (45 cases); Young's modulus 18% low and 21% (29 cases); index 1% high and 3% (34 cases); dielectric constant κ 3% low and 37% (76 cases); Tauc gap 13% low and 23% (31 cases, and 1 with no value). Over amorphous materials of all sorts, they were 1% high and 2% for 50 bond lengths, and 1% high and 13% for 53 coordination numbers. No formation energy or thermal conductivity was compared.", "properties": {"density": {"bar": "met", "least_change_taken_as_resolved": "12%"}, "Young's modulus": {"bar": "missed, with an error in a change of 21% (23% among films), against a bar of 11% and 64% for predicting no change", "least_change_taken_as_resolved": "26%"}, "refractive index": {"bar": "missed, with an error in a change of 4.1% among films, against a bar of 3.5% and 19% for predicting no change", "least_change_taken_as_resolved": "7%"}, "dielectric constant κ": {"bar": "missed, with an error in a change of 37% (45% among films), against a bar of 15% and 90% for predicting no change", "least_change_taken_as_resolved": "45%"}, "Tauc gap": {"bar": "missed, with an error in a change of 23%, against a bar of 9% and 39% for predicting no change", "least_change_taken_as_resolved": "26%"}, "mean bond length": {"bar": "missed, with an error in a change of 2.7% among films, against a bar of 2% and 22% for predicting no change", "least_change_taken_as_resolved": "4%"}, "mean coordination number": {"bar": "missed, with an error in a change of 13% (15% among films), against a bar of 10% and 69% for predicting no change", "least_change_taken_as_resolved": "17%"}}}, "atoms_in_the_cell": {"Al": 30, "Ca": 4, "O": 59, "Si": 5}, "density_g_per_cm3": 2.984, "youngs_modulus_gpa": 122.327, "mean_coordination": 4.59, "mean_bond_length_angstrom": 1.862, "formation_energy_ev_per_atom": -3.199, "static_dielectric_constant": 7.792, "refractive_index": 1.65, "tauc_gap_ev": 5.749, "bulk_modulus_gpa": 95.513, "shear_modulus_gpa": 47.541, "electronic_dielectric_constant": 2.682, "hse06_gap_between_levels_at_gamma_ev": 5.449, "failures": [], "structure_from_the_learned_potential": {"cubic_cell_side_angstrom": 10.472, "positions_angstrom": {"Al": [[5.406, 1.56, 7.84], [0.827, 2.035, 1.526], [0.968, 5.402, 2.469], [7.011, 3.472, 2.315], [3.003, 7.294, 6.719], [8.324, 1.222, 0.866], [9.201, 4.47, 1.249], [7.519, 2.002, 5.171], [5.262, 8.868, 7.103], [5.309, 3.299, 10.023], [7.564, 9.103, 4.835], [2.777, 10.146, 5.22], [4.419, 8.337, 4.052], [0.593, 1.394, 6.075], [9.768, 0.479, 3.5], [9.75, 6.587, 10.221], [4.648, 7.479, 9.663], [7.715, 5.902, 4.012], [3.01, 0.78, 2.901], [9.766, 9.385, 9.654], [2.465, 2.262, 9.379], [9.916, 1.909, 9.014], [4.004, 3.12, 1.859], [3.041, 3.687, 6.93], [2.234, 3.009, 4.475], [0.352, 8.736, 6.68], [9.724, 8.025, 3.85], [6.107, 0.617, 2.952], [4.536, 5.242, 4.496], [0.594, 5.892, 5.116]], "Ca": [[7.922, 10.398, 7.596], [5.006, 10.419, 10.373], [1.56, 8.699, 1.785], [7.153, 8.239, 1.4]], "O": [[4.759, 7.417, 2.524], [5.639, 3.506, 1.3], [4.587, 1.175, 2.196], [2.762, 0.516, 9.103], [0.495, 6.136, 9.051], [4.441, 6.077, 0.25], [8.636, 3.242, 5.651], [8.489, 5.317, 10.177], [7.069, 0.195, 1.534], [9.413, 8.707, 5.42], [3.37, 8.666, 10.182], [10.111, 9.359, 2.872], [6.242, 4.424, 9.108], [3.579, 2.969, 0.113], [8.945, 0.531, 9.806], [1.714, 3.68, 8.526], [6.251, 5.278, 4.574], [4.008, 2.666, 7.982], [2.605, 5.521, 7.295], [8.201, 0.395, 4.519], [3.039, 9.434, 3.547], [2.056, 8.592, 7.857], [6.704, 2.256, 3.58], [5.994, 1.779, 9.506], [0.147, 4.862, 6.746], [5.938, 9.522, 3.85], [0.307, 1.592, 4.36], [3.114, 1.263, 4.617], [3.727, 3.907, 5.285], [3.973, 9.059, 5.869], [7.94, 7.651, 3.625], [1.355, 4.616, 4.142], [1.734, 2.718, 6.194], [4.491, 7.449, 7.864], [6.019, 8.427, 10.089], [3.891, 6.814, 5.031], [2.501, 2.685, 2.683], [1.244, 7.282, 6.023], [6.577, 1.625, 6.549], [4.133, 4.848, 2.725], [0.791, 2.047, 10.162], [1.237, 10.179, 5.999], [10.17, 6.033, 1.33], [9.117, 5.716, 5.114], [6.815, 8.79, 6.351], [9.699, 1.263, 1.941], [0.301, 3.768, 1.775], [0.936, 9.349, 10.139], [8.137, 2.973, 1.03], [9.693, 9.011, 7.985], [8.105, 5.229, 7.513], [8.75, 3.16, 8.856], [1.778, 0.516, 1.738], [9.007, 8.118, 0.06], [0.41, 6.801, 3.587], [9.996, 1.278, 7.414], [8.008, 4.901, 2.586], [2.322, 6.387, 1.814], [5.294, 10.299, 8.039]], "Si": [[3.931, 6.216, 1.772], [7.817, 4.461, 8.931], [9.004, 4.622, 6.338], [1.181, 5.124, 8.057], [2.28, 9.433, 9.235]]}}, "structure_relaxed_by_dft": {"cubic_cell_side_angstrom": 10.456, "positions_angstrom": {"Al": [[5.395, 1.549, 7.831], [0.816, 2.027, 1.517], [0.965, 5.392, 2.459], [6.998, 3.479, 2.317], [3.002, 7.279, 6.704], [8.29, 1.228, 0.857], [9.187, 4.47, 1.239], [7.509, 2.0, 5.165], [5.257, 8.843, 7.097], [5.3, 3.299, 10.012], [7.557, 9.092, 4.83], [2.778, 10.133, 5.22], [4.415, 8.322, 4.052], [0.583, 1.393, 6.057], [9.752, 0.487, 3.486], [9.734, 6.596, 10.204], [4.653, 7.45, 9.648], [7.7, 5.901, 4.002], [2.997, 0.776, 2.895], [9.755, 9.386, 9.654], [2.464, 2.254, 9.357], [9.897, 1.916, 8.989], [3.993, 3.106, 1.857], [3.029, 3.675, 6.922], [2.219, 3.001, 4.466], [0.358, 8.721, 6.681], [9.713, 8.013, 3.856], [6.09, 0.612, 2.946], [4.529, 5.226, 4.497], [0.601, 5.885, 5.101]], "Ca": [[7.913, 10.364, 7.584], [5.027, 10.391, 10.359], [1.541, 8.676, 1.796], [7.149, 8.205, 1.401]], "O": [[4.763, 7.405, 2.524], [5.627, 3.494, 1.303], [4.575, 1.169, 2.188], [2.759, 0.509, 9.086], [0.5, 6.15, 9.039], [4.442, 6.052, 0.251], [8.626, 3.238, 5.644], [8.471, 5.327, 10.156], [7.05, 0.184, 1.528], [9.401, 8.695, 5.426], [3.385, 8.646, 10.171], [10.09, 9.347, 2.876], [6.221, 4.427, 9.086], [3.57, 2.967, 0.11], [8.927, 0.542, 9.788], [1.708, 3.677, 8.514], [6.246, 5.255, 4.571], [3.988, 2.641, 7.97], [2.603, 5.513, 7.279], [8.196, 0.395, 4.519], [3.036, 9.418, 3.546], [2.059, 8.571, 7.848], [6.699, 2.246, 3.571], [5.996, 1.783, 9.492], [0.145, 4.869, 6.736], [5.927, 9.512, 3.851], [0.313, 1.601, 4.339], [3.111, 1.263, 4.612], [3.714, 3.895, 5.282], [3.969, 9.04, 5.865], [7.927, 7.648, 3.631], [1.353, 4.607, 4.13], [1.72, 2.712, 6.187], [4.487, 7.426, 7.853], [6.028, 8.395, 10.071], [3.889, 6.8, 5.024], [2.496, 2.672, 2.68], [1.247, 7.275, 6.007], [6.56, 1.618, 6.536], [4.126, 4.835, 2.73], [0.789, 2.037, 10.136], [1.233, 10.168, 5.995], [10.157, 6.03, 1.322], [9.108, 5.71, 5.091], [6.805, 8.764, 6.342], [9.668, 1.26, 1.926], [0.298, 3.76, 1.765], [0.941, 9.32, 10.134], [8.115, 2.979, 1.023], [9.686, 8.992, 7.988], [8.084, 5.251, 7.49], [8.749, 3.182, 8.826], [1.754, 0.505, 1.746], [8.99, 8.124, 0.076], [0.419, 6.799, 3.574], [9.969, 1.272, 7.394], [7.995, 4.912, 2.573], [2.323, 6.376, 1.811], [5.296, 10.272, 8.038]], "Si": [[3.93, 6.202, 1.773], [7.8, 4.476, 8.908], [8.989, 4.626, 6.324], [1.178, 5.124, 8.048], [2.286, 9.41, 9.228]]}}, "run_times": ["melt and quench on the learned potential PET-MAD-S 1.6 (with VASP's single points, to correct its pressure), 6 runs (98 atoms): 3,658 to 6,635 s each on 4 vCPUs (AMD EPYC, Intel Xeon).", "r²SCAN+rVV10 relaxation in VASP, 6 runs (98 atoms): 206 to 706 s each on 16 vCPUs (AMD EPYC, Intel Xeon).", "r²SCAN response to a field in VASP, 4 runs (98 atoms): 479 to 1,136 s each on 16 vCPUs (AMD EPYC, Intel Xeon).", "r²SCAN+rVV10 force constants in VASP, 4 runs (98 atoms): 457 to 697 s each on 16 vCPUs (AMD EPYC, Intel Xeon).", "r²SCAN+rVV10 elastic constants in VASP, 6 runs (98 atoms): 674 to 1,186 s each on 16 vCPUs (AMD EPYC, Intel Xeon).", "HSE06 levels in VASP, 4 runs (98 atoms): 121 to 201 s each on 16 vCPUs (AMD EPYC, Intel Xeon).", "r²SCAN optical spectrum in VASP, 4 runs (98 atoms): 342 to 525 s each on 16 vCPUs (AMD EPYC, Intel Xeon)."]}